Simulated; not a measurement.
{"formula": "C13H10N2O2", "space_group": "P-1", "property": "relaxed structure and formation energy", "method": {"name": "r²SCAN+rVV10", "program": "dft", "known_error": "On molecular and organic crystals with hydrogen in our tests, none with a Hubbard U, it put 14 formation energies 0.1 eV per atom below their measured enthalpies, and made volumes 5% too small, on average. Its competing phases and elements may have used any of our builds. Put on one zero, their energies agreed within 0.13 meV per atom in nine of ten, but about one magnetic run in fifty ended in another state."}, "notes": ["The hull is built from a list of measured and predicted phases of these elements, in the same method. Most of those were relaxed by a learned potential and then loosely by DFT, which in a few left the potential's cell as it was.", "The formation energy leaves out zero-point energy, which matters with so much hydrogen.", "The cohesive energy is relative to free atoms, and not to free molecules.", "An organic compound can lie far above the hull and still keep, since its bonds change only over high barriers.", "The groups are judged by their atoms' distances, and leave out bonds to metals.", "A label such as C1 counts that element's sites, in the structure's order.", "The formation energy is relative to graphite, H₂ molecules, O₂ molecules and N₂ molecules.", "Our list of phases has no other structure of this formula, so none was compared.", "In a crystal of molecules, the gap in r²SCAN+rVV10 was typically 35 to 45% narrower than by G₀W₀ in our tests."], "structure": {"cell": {"a": 7.314, "b": 7.349, "c": 11.29, "alpha": 87.39, "beta": 77.66, "gamma": 62.1}, "sites": [["C", "2i", 0.0444, 0.2927, 0.1286], ["C", "2i", 0.0758, 0.2168, 0.7944], ["C", "2i", 0.0824, 0.2857, 0.6772], ["C", "2i", 0.0791, 0.7998, 0.6744], ["C", "2i", 0.1018, 0.6294, 0.3685], ["C", "2i", 0.1222, 0.1247, 0.3495], ["C", "2i", 0.1156, 0.7653, 0.1397], ["C", "2i", 0.1172, 0.7167, 0.7854], ["C", "2i", 0.2458, 0.2183, 0.1526], ["C", "2i", 0.2752, 0.2685, 0.6037], ["C", "2i", 0.2839, 0.1341, 0.2636], ["C", "2i", 0.2852, 0.617, 0.295], ["C", "2i", 0.4223, 0.2268, 0.0631], ["H", "2i", 0.0143, 0.3587, 0.0428], ["H", "2i", 0.1032, 0.5759, 0.4591], ["H", "2i", 0.1307, 0.8192, 0.0489], ["H", "2i", 0.1549, 0.0564, 0.4347], ["H", "2i", 0.2066, 0.8055, 0.6072], ["H", "2i", 0.2148, 0.1481, 0.8333], ["H", "2i", 0.2711, 0.664, 0.8066], ["H", "2i", 0.4303, 0.5537, 0.3281], ["H", "2i", 0.4401, 0.0787, 0.2819], ["H", "2i", 0.5004, 0.3179, 0.9069], ["O", "2i", 0.3691, 0.3191, 0.9633], ["O", "2i", 0.3983, 0.8457, 0.9188], ["N", "2i", 0.2924, 0.6834, 0.1828], ["N", "2i", 0.4303, 0.2545, 0.5424]], "relaxed_in": "r²SCAN+rVV10", "before_relaxation": {"source": "a measured one from the Crystallography Open Database", "space_group": "P-1", "cell": {"a": 7.427, "b": 7.739, "c": 11.668, "alpha": 85.26, "beta": 76.44, "gamma": 62.79}, "sites": [["C", "2i", 0.0455, 0.292, 0.1337], ["C", "2i", 0.0739, 0.2156, 0.7947], ["C", "2i", 0.0797, 0.2841, 0.6821], ["C", "2i", 0.0823, 0.7977, 0.6746], ["C", "2i", 0.099, 0.6344, 0.3601], ["C", "2i", 0.1099, 0.1302, 0.3492], ["C", "2i", 0.1125, 0.7696, 0.14], ["C", "2i", 0.1155, 0.7183, 0.7821], ["C", "2i", 0.2396, 0.2201, 0.1576], ["C", "2i", 0.271, 0.2712, 0.6076], ["C", "2i", 0.2716, 0.1398, 0.2658], ["C", "2i", 0.2772, 0.6263, 0.2881], ["C", "2i", 0.4176, 0.2263, 0.0698], ["H", "2i", 0.0224, 0.3473, 0.0614], ["H", "2i", 0.0988, 0.586, 0.4357], ["H", "2i", 0.1173, 0.8169, 0.0641], ["H", "2i", 0.1325, 0.0747, 0.4215], ["H", "2i", 0.1913, 0.8021, 0.6179], ["H", "2i", 0.1922, 0.1611, 0.8257], ["H", "2i", 0.2463, 0.6715, 0.7985], ["H", "2i", 0.3978, 0.5722, 0.3168], ["H", "2i", 0.4022, 0.092, 0.2825], ["H", "2i", 0.4865, 0.3033, 0.9202], ["O", "2i", 0.371, 0.3106, 0.9712], ["O", "2i", 0.4103, 0.8405, 0.912], ["N", "2i", 0.2862, 0.6918, 0.1793], ["N", "2i", 0.4213, 0.2615, 0.5474]]}}, "values": {"formation_energy_eV_per_atom": -0.116, "energy_above_hull_meV_per_atom": 234, "cohesive_energy_eV_per_atom": 5.26, "band_gap_eV": 3.21, "gap_is_direct": false, "least_direct_gap_eV": 3.24, "density_g_per_cm3": 1.44, "volume_Å3_per_atom": 9.68, "magnetic_order": "none", "covalent_groups_of_non_metals_per_formula_unit": {"C7H6O2": 1, "C6H4N2": 1}, "dimensions_of_bonding": 0, "is_polar": false, "nearest_neighbours_Å": {"H–O": 1.03, "C–H": 1.08, "C–N": 1.16, "C–O": 1.22, "C–C": 1.38}, "neighbours": {"C1, C2, C4, C5, C6, C8 and C11": "1 H at 1.08 to 1.09 Å and 2 C at 1.38 to 1.40 Å (C–C–C 118 to 120°)", "C3 and C9": "3 C at 1.39 to 1.48 Å", "C7 and C12": "1 H at 1.08 Å, 1 N at 1.34 Å and 1 C at 1.38 to 1.39 Å (N–C–C 123°)", "C10": "1 N at 1.16 Å and 1 C at 1.43 Å (N–C–C 179°)", "C13": "2 O at 1.22 and 1.32 Å (123° apart) and 1 C at 1.48 Å", "H1, H2, H3, H4, H5, H6, H7, H8 and H9": "1 C at 1.08 to 1.09 Å", "H10": "1 O at 1.03 Å, facing 1 N at 1.63 Å (O–H···N 180°)", "O1": "1 H at 1.03 Å and 1 C at 1.32 Å", "O2": "1 C at 1.22 Å", "N1": "2 C at 1.34 Å (119° apart)", "N2": "1 C at 1.16 Å"}, "lowest_mixture_of_other_formulas": [{"formula": "NH3·H2O", "space_group": "Pbca", "share_of_atoms": 0.518, "formation_energy_eV_per_atom": -0.675}, {"formula": "C", "share_of_atoms": 0.481}], "energy_above_that_mixture_meV_per_atom": 234}, "measured": ["Measured at 298 K: a = 7.427 Å, b = 7.739 Å, c = 11.668 Å, α = 85.26°, β = 76.44° and γ = 62.79° (Cui and Chen, Acta Crystallographica E, 2010; COD 2225216). The relaxed volume is 9.8% smaller. In the measured cell, the relaxed fractional coordinates put every atom but H within 0.12 Å of its measured place, and every H within 0.29 Å. A measured place of H is often rough, above all where it was found with X-rays, which hardly see H and put it too near the atom that it is bonded to."], "notes_on_the_results": {"notes": ["DFT reaches this structure both by itself and after a learned potential has taken the relaxation's first steps. No distortion of lower symmetry was looked for, except any that an order of spins or orbitals brings, so the crystal may be unstable against one.", "Its volume ends 10% smaller than in the measured structure from which it began. The calculation leaves out thermal and zero-point expansion.", "The strongest bonds, judged by their lengths, form separate C₇H₆O₂ and C₆H₄N₂ groups, and the shortest contact between those is H–N at 1.63 Å. Between atoms other than H it is O–N at 2.66 Å.", "No moments survive from a start with parallel spins.", "The band gap is indirect, from Γ to the zone-boundary point k = (0.5, 0.5, 0). The least direct gap lies at the zone-boundary point k = (0.5, 0, 0). Here k is in the reciprocal axes of the conventional cell."]}, "run_times": {"relaxation_and_ground_state": ["The learned potential PET-MAD, first guess at the structure, which DFT may not use (54 atoms): 34 s on 4 vCPUs (AMD EPYC).", "r²SCAN+rVV10 single point, 2 runs (54 atoms, 18 k-points, spin-polarised): 11 to 13 s each on 16 vCPUs (AMD EPYC).", "r²SCAN+rVV10 relaxation, 5 runs (54 atoms): from 11 s (18 k-points, 2 steps) to 38 s (18 k-points, 18 steps) on 16 vCPUs (AMD EPYC), summing to 1.8 min.", "r²SCAN+rVV10 single point with band energies, 2 runs (54 atoms, 18 k-points): 15 s (bands at 45 k-points) and 23 s (bands at 87 k-points) on 16 vCPUs (AMD EPYC).", "Together these used 48 vCPU-minutes."]}}